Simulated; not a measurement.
{"material": "amorphous SiO₂/largely crystalline HfO₂ with an oxide layer of 50% Al and 50% Sc", "family": "dipole layers between amorphous silica and largely crystalline hafnia", "design": {"dopant": "Sc", "codopant": "Al", "share": 50}, "added_cations_1e14_per_cm2": {"Al": 3.63, "Sc": 3.63}, "method": "Learned potentials made this structure. NEP89 quenched the two films, and PET-MAD relaxed them, and then, with every mass set to 25 u, melted the middle of the stack at 5000 K, held it at 3200 K for 4.5 ps, cooled it to 1400 K in 9 ps and then to 100 K, and relaxed it. r²SCAN at 500 eV (PAW, Γ point, dipole correction) then relaxed it for up to 12 steps, towards 0.12 eV/Å. Atoms tagged 0 stayed where the potentials put them, and those tagged 2 moved as one body. The undoped stacks' and crystalline oxides' values were calculated beforehand in the DFT code, with the same PAW files. A threshold shift is the vacuum step of a blank, which is the same stack with a layer of HfO₂, less this stack's.", "check_against_measurements": "This method missed its check: for six elements, differences between mean shifts were 0.32 V off, where 0.25 was allowed and predicting no change gives 0.44. That supports a large change's direction, and not its size. The other quantities are unchecked. Measured with Al alone, in other stacks: +40 mV for each 10¹⁴/cm² (Suarez-Segovia et al., IEEE Electron Device Letters), and +0.12 V for 0.56 nm of its oxide (Zheng et al., IEEE Transactions on Electron Devices, 2022). Measured with Sc alone, in other stacks: −0.05 V for a whole film of its oxide, with fixed charge taken out (Adachi et al., ECS Transactions 11(4), 157, 2007).", "limits": "There is no silicon channel, gate metal or fixed charge, and the layer was put at the interface by hand. The potentials have no explicit long-range electrostatics. PET-MAD's energies favour large dipoles more than r²SCAN's do, so it probably exaggerates differences between layers. The slab's free faces can set its gap. The melt's height is fixed by an assumed volume for each oxide, which the added thickness mostly repeats.", "note": "This is one small glass. Its step scatters from glass to glass by 0.6 to 1.2 V, depending on the layer, so only the mean of many is a prediction. A state's shares are as the DFT code divides it among the atoms, and another division would give other shares.", "zero_of_the_shifts": "The blank only adds HfO₂ to HfO₂, which should shift nothing, yet its vacuum step lies 0.26 ± 0.05 V from that of the stack with no layer, for an unknown cause. So the zero of these shifts is unsure by about that much, and those from the blank were mostly more negative than the measured ones. This layer's mean shift is negative from the blank and positive from the stack with no layer, so the calculation doesn't show which way it moves a threshold.", "threshold_shift_of_all_cells_V": {"mean": -0.108, "standard_error": 0.071, "cells": 127, "mean_from_the_stack_with_no_layer": 0.156}, "r2SCAN": {"vacuum_step_hafnia_less_silica_eV": -1.936, "slab_gap_eV": 4.071, "highest_filled_state_shares": {"O": 0.95, "Si": 0.02, "Hf": 0.01, "Al": 0.0, "Sc": 0.02}, "lowest_empty_state_shares": {"O": 0.36, "Si": 0.0, "Hf": 0.35, "Al": 0.01, "Sc": 0.27}, "threshold_shift_V": 0.646, "largest_force_left_eV_per_angstrom": 0.079, "dopants": {"Al": {"effective_coordination_number": 4.14, "oxygen_bond_angstrom": 1.781, "share_of_its_oxygens_on_Si": 0.31, "share_of_its_oxygens_on_Hf": 0.62}, "Sc": {"effective_coordination_number": 4.49, "oxygen_bond_angstrom": 2.036, "share_of_its_oxygens_on_Si": 0.24, "share_of_its_oxygens_on_Hf": 0.71}}, "Si_O_Si_bridges": 44, "oxygens_on_one_Si": 8, "O_O_bonds": 0}, "structure_from_the_learned_potentials": {"cell_angstrom": [10.5, 10.5, 29.0], "elements": "O Si O Si O O O Si Si Si Si O O O O O O O Si O O O O O O O O Si Si O O O Si Si Si Si O O O O O Si O Si Si O O Si O O O Si Si Si O O Si O O O O O O O O O O Si Si O O Si O O O Hf Hf O O O O Hf Hf O O Hf O O O Hf Hf O Hf O O O O O O Hf Hf Hf O Hf Hf O O O O O O O O O Hf Hf Hf O O O O Hf Hf O O O Hf O O Hf O Hf Hf O Hf O O O O Hf O O O O O O O Al Al Sc O O O O Sc Al Sc Al O O O Sc O O", "tags": "00011100100010000111001100100010110000110000111000011111110011111011111012211122112222122111112111222211121111111112222122222211112121212212222211111111111111111111", "positions_angstrom": [[5.39, 8.342, 6.099], [2.246, 3.444, 6.183], [2.34, 6.485, 8.167], [2.387, 8.943, 11.84], [9.147, 5.164, 10.958], [6.546, 9.444, 12.81], [1.194, 2.421, 5.465], [0.856, 8.887, 6.681], [8.935, 4.058, 9.784], [4.861, 2.137, 6.797], [2.404, 6.354, 6.538], [0.125, 1.775, 7.79], [9.62, 10.261, 10.673], [1.341, 10.381, 6.244], [5.27, 7.155, 8.414], [6.27, 3.005, 6.809], [5.158, 4.375, 8.658], [3.234, 3.501, 10.353], [0.341, 0.771, 11.209], [5.171, 7.335, 13.256], [3.773, 2.955, 5.89], [7.704, 4.504, 8.693], [9.934, 4.014, 14.896], [4.093, 5.321, 11.941], [3.962, 6.274, 6.169], [1.108, 8.76, 8.278], [2.461, 8.088, 10.428], [6.443, 4.4, 7.662], [5.823, 9.786, 6.712], [7.312, 9.922, 6.124], [7.113, 0.409, 10.267], [1.628, 7.661, 5.943], [5.053, 5.715, 13.181], [7.047, 1.829, 11.009], [0.986, 2.712, 8.77], [5.941, 8.342, 9.27], [6.418, 5.698, 6.67], [5.719, 9.681, 8.341], [1.501, 10.249, 11.67], [1.826, 8.066, 13.079], [4.353, 1.982, 8.348], [0.433, 1.247, 6.287], [5.031, 0.62, 6.239], [8.786, 10.09, 6.676], [0.584, 7.412, 13.897], [5.32, 8.209, 10.733], [3.86, 9.44, 12.355], [1.553, 7.498, 9.18], [9.752, 8.802, 6.413], [9.444, 0.815, 5.824], [1.853, 4.984, 5.847], [2.806, 4.33, 11.716], [0.04, 5.966, 11.272], [5.256, 8.629, 12.283], [10.326, 1.606, 12.497], [2.579, 3.478, 13.055], [7.05, 0.226, 13.68], [7.046, 1.462, 12.592], [0.121, 3.906, 9.417], [8.699, 10.322, 8.292], [7.575, 8.448, 9.628], [5.684, 2.599, 10.598], [6.507, 5.07, 13.234], [0.258, 6.88, 9.933], [1.102, 1.684, 10.059], [2.088, 3.343, 7.781], [1.437, 5.154, 11.443], [8.304, 9.927, 9.777], [4.581, 3.114, 9.523], [8.332, 2.723, 10.51], [8.517, 0.037, 14.384], [5.295, 6.881, 6.812], [7.787, 2.513, 14.747], [7.79, 0.58, 23.531], [7.462, 9.33, 21.718], [4.599, 5.751, 19.514], [9.755, 2.304, 19.421], [3.933, 7.972, 16.45], [10.231, 0.585, 23.48], [4.933, 9.336, 21.521], [5.304, 3.492, 17.629], [2.015, 3.913, 18.227], [1.099, 4.08, 22.006], [2.539, 4.079, 23.533], [4.98, 7.584, 23.48], [8.936, 5.83, 23.106], [5.861, 6.164, 17.944], [7.79, 4.08, 23.535], [2.212, 2.33, 21.719], [1.588, 0.733, 17.364], [6.115, 2.429, 15.947], [8.963, 9.761, 17.317], [7.245, 4.332, 18.121], [5.866, 0.588, 19.841], [2.54, 0.579, 23.532], [8.334, 6.057, 17.93], [0.203, 0.74, 15.758], [0.8, 0.585, 19.699], [7.462, 2.331, 21.719], [3.684, 5.829, 23.107], [3.685, 9.328, 23.106], [6.349, 4.081, 22.008], [6.409, 8.96, 17.965], [9.945, 5.884, 19.267], [10.062, 9.404, 19.248], [2.212, 9.33, 21.718], [2.978, 2.023, 18.294], [6.17, 7.487, 19.973], [0.481, 2.465, 17.84], [0.83, 4.148, 19.865], [1.0, 9.273, 17.695], [3.151, 5.839, 17.862], [6.096, 4.151, 19.874], [3.526, 4.043, 19.667], [4.75, 2.386, 19.2], [1.098, 0.58, 22.007], [8.936, 2.33, 23.108], [10.231, 4.085, 23.477], [10.185, 2.337, 21.522], [0.919, 7.514, 19.62], [7.79, 7.58, 23.532], [1.1, 7.58, 22.004], [8.935, 9.33, 23.107], [2.54, 7.578, 23.53], [10.184, 9.339, 21.521], [10.183, 5.839, 21.521], [5.038, 9.198, 19.487], [3.531, 9.726, 18.266], [7.872, 2.356, 17.866], [2.44, 7.882, 18.119], [2.212, 5.828, 21.718], [4.565, 9.981, 16.303], [6.349, 7.58, 22.007], [10.19, 6.711, 12.684], [6.349, 0.579, 22.006], [5.98, 0.313, 14.949], [7.462, 5.829, 21.72], [10.231, 7.585, 23.477], [3.66, 7.611, 19.675], [3.685, 2.329, 23.108], [4.934, 2.336, 21.524], [4.98, 4.084, 23.479], [4.98, 0.582, 23.478], [4.933, 5.839, 21.523], [0.49, 5.355, 17.554], [8.752, 0.505, 19.629], [1.171, 6.301, 14.907], [9.625, 9.805, 15.632], [0.65, 4.918, 15.781], [7.433, 0.361, 18.139], [10.218, 8.421, 14.795], [8.829, 4.138, 19.503], [6.866, 4.505, 16.063], [8.824, 7.805, 19.466], [4.559, 6.085, 16.383], [3.239, 3.725, 14.627], [7.955, 4.458, 14.441], [7.293, 7.417, 18.541], [4.546, 2.676, 14.964], [5.504, 0.972, 17.375], [2.935, 0.35, 15.937], [9.771, 1.931, 14.348], [4.185, 5.312, 14.561], [2.139, 3.918, 16.02]]}, "structure_after_r2SCAN": {"cell_angstrom": [10.5, 10.5, 29.0], "elements": "O Si O Si O O O Si Si Si Si O O O O O O O Si O O O O O O O O Si Si O O O Si Si Si Si O O O O O Si O Si Si O O Si O O O Si Si Si O O Si O O O O O O O O O O Si Si O O Si O O O Hf Hf O O O O Hf Hf O O Hf O O O Hf Hf O Hf O O O O O O Hf Hf Hf O Hf Hf O O O O O O O O O Hf Hf Hf O O O O Hf Hf O O O Hf O O Hf O Hf Hf O Hf O O O O Hf O O O O O O O Al Al Sc O O O O Sc Al Sc Al O O O Sc O O", "tags": "00011100100010000111001100100010110000110000111000011111110011111011111012211122112222122111112111222211121111111112222122222211112121212212222211111111111111111111", "positions_angstrom": [[5.39, 8.342, 6.099], [2.246, 3.444, 6.183], [2.34, 6.485, 8.167], [2.455, 8.976, 11.76], [9.137, 5.145, 10.955], [6.626, 9.362, 12.753], [1.194, 2.421, 5.465], [0.856, 8.887, 6.681], [8.933, 4.049, 9.761], [4.861, 2.137, 6.797], [2.404, 6.354, 6.538], [0.125, 1.775, 7.79], [9.644, 10.219, 10.655], [1.341, 10.381, 6.244], [5.27, 7.155, 8.414], [6.27, 3.005, 6.809], [5.158, 4.375, 8.658], [3.185, 3.502, 10.258], [0.378, 0.748, 11.124], [5.205, 7.285, 13.235], [3.773, 2.955, 5.89], [7.704, 4.504, 8.693], [10.031, 4.106, 14.559], [4.055, 5.381, 11.749], [3.962, 6.274, 6.169], [1.108, 8.76, 8.278], [2.509, 8.097, 10.375], [6.443, 4.4, 7.662], [5.823, 9.786, 6.712], [7.312, 9.922, 6.124], [7.116, 0.401, 10.197], [1.628, 7.661, 5.943], [5.093, 5.671, 12.944], [7.026, 1.827, 10.915], [0.986, 2.712, 8.77], [5.941, 8.342, 9.27], [6.418, 5.698, 6.67], [5.719, 9.681, 8.341], [1.57, 10.279, 11.609], [1.86, 8.088, 12.952], [4.353, 1.982, 8.348], [0.433, 1.247, 6.287], [5.031, 0.62, 6.239], [8.786, 10.09, 6.676], [0.639, 7.443, 13.771], [5.324, 8.154, 10.726], [3.924, 9.438, 12.344], [1.553, 7.498, 9.18], [9.752, 8.802, 6.413], [9.444, 0.815, 5.824], [1.853, 4.984, 5.847], [2.776, 4.368, 11.586], [0.014, 5.987, 11.222], [5.3, 8.592, 12.261], [10.355, 1.658, 12.338], [2.554, 3.485, 12.893], [7.145, 0.201, 13.52], [7.0, 1.423, 12.472], [0.121, 3.906, 9.417], [8.699, 10.322, 8.292], [7.576, 8.435, 9.635], [5.657, 2.601, 10.567], [6.542, 5.04, 12.831], [0.222, 6.924, 9.908], [1.152, 1.657, 10.002], [2.088, 3.343, 7.781], [1.421, 5.21, 11.363], [8.316, 9.905, 9.765], [4.562, 3.119, 9.494], [8.325, 2.712, 10.462], [8.625, 0.065, 14.161], [5.295, 6.881, 6.812], [7.904, 2.627, 14.399], [7.82, 0.748, 23.103], [7.492, 9.498, 21.29], [4.658, 5.934, 19.068], [9.76, 2.486, 19.02], [3.868, 8.217, 16.069], [10.261, 0.752, 23.052], [4.963, 9.504, 21.094], [5.352, 3.707, 17.191], [2.076, 4.068, 17.903], [1.13, 4.248, 21.579], [2.569, 4.246, 23.105], [5.01, 7.752, 23.052], [8.966, 5.998, 22.679], [5.893, 6.369, 17.459], [7.82, 4.248, 23.107], [2.243, 2.498, 21.291], [1.643, 0.881, 17.109], [6.223, 2.579, 15.586], [8.929, 9.823, 17.03], [7.293, 4.538, 17.668], [5.923, 0.741, 19.445], [2.57, 0.747, 23.105], [8.368, 6.268, 17.511], [0.227, 0.824, 15.552], [0.843, 0.718, 19.289], [7.492, 2.499, 21.292], [3.714, 5.997, 22.68], [3.715, 9.496, 22.678], [6.38, 4.249, 21.58], [6.373, 9.147, 17.543], [9.959, 6.056, 18.871], [10.053, 9.544, 18.868], [2.242, 9.498, 21.29], [3.031, 2.193, 17.995], [6.189, 7.653, 19.534], [0.52, 2.623, 17.493], [0.847, 4.31, 19.489], [0.982, 9.402, 17.312], [3.185, 6.009, 17.438], [6.15, 4.346, 19.438], [3.594, 4.238, 19.281], [4.836, 2.57, 18.778], [1.129, 0.748, 21.579], [8.966, 2.498, 22.68], [10.261, 4.253, 23.049], [10.215, 2.505, 21.095], [0.935, 7.667, 19.241], [7.821, 7.748, 23.104], [1.13, 7.748, 21.577], [8.965, 9.498, 22.679], [2.57, 7.746, 23.103], [10.214, 9.507, 21.093], [10.214, 6.006, 21.093], [5.028, 9.369, 19.073], [3.48, 9.932, 17.912], [7.877, 2.512, 17.446], [2.428, 8.033, 17.719], [2.242, 5.996, 21.29], [4.54, 10.213, 15.97], [6.38, 7.748, 21.579], [10.169, 6.726, 12.636], [6.379, 0.747, 21.578], [6.132, 0.377, 14.799], [7.493, 5.997, 21.293], [10.261, 7.753, 23.05], [3.686, 7.774, 19.243], [3.715, 2.497, 22.681], [4.965, 2.503, 21.096], [5.01, 4.252, 23.052], [5.011, 0.749, 23.051], [4.964, 6.006, 21.095], [0.523, 5.471, 17.208], [8.78, 0.689, 19.24], [1.339, 6.36, 14.724], [9.708, 9.868, 15.422], [0.73, 4.956, 15.481], [7.433, 0.531, 17.775], [10.281, 8.436, 14.677], [8.851, 4.312, 19.066], [7.019, 4.626, 15.627], [8.82, 7.957, 19.11], [4.539, 6.365, 15.943], [3.312, 3.661, 14.415], [8.087, 4.543, 13.994], [7.314, 7.625, 18.096], [4.642, 2.619, 14.592], [5.482, 1.198, 17.069], [2.931, 0.596, 15.599], [9.848, 2.021, 14.162], [4.278, 5.215, 14.327], [2.186, 3.926, 15.754]]}, "run_times": ["melt and quench of 2 cells with the learned potential PET-MAD, 64 runs (164 atoms): 2,060 to 5,225 s each on 4 vCPUs (AMD EPYC, Intel Xeon).", "r²SCAN relaxation, 128 runs (164 atoms): 98 to 963 s each on 16 vCPUs (AMD EPYC, Intel Xeon).", "HSE06 single point, 4 runs (164 atoms): 377 to 1,376 s each on 16 vCPUs (AMD EPYC, Intel Xeon)."]}